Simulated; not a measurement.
{"formula": "Ba7Hf(BO3)6", "space_group": "R-3", "property": "dielectric response", "method": {"name": "r²SCAN perturbation theory, at 0 K", "program": "dft", "known_error": "In our tests against measurements, in r²SCAN, electronic permittivities under 5, in transition metals' compounds, were typically 10% off (4 crystals), and static ones under 20 were 4% off (85, mostly measured at room temperature)."}, "notes": ["The indices and the reflectance, at normal incidence, hold well below the gap and above the vibrations, and the polarisability is by Clausius and Mossotti's relation. A single permittivity is a mean over directions, and the single index and the reflectance follow from the mean electronic permittivity. The principal indices are listed lowest first, and the birefringence is their spread.", "Tensors have x along a and y in the plane of a and b, and a Born tensor is that of the atom at its site's listed position, with a row for each direction of the field. An element's sites are numbered in the structure's order.", "The listed frequencies are harmonic, at Γ and transverse, with each degenerate set given once. Stability away from Γ wasn't calculated.", "The values leave out spin–orbit coupling.", "The remaining notes are on the crystal's structure and ground state.", "The gap in r²SCAN is typically 20 to 30% too narrow, by our tests."], "values": {"static_permittivity": 12.2, "electronic_permittivity": 3.12, "ionic_permittivity": 9.05, "refractive_index": 1.77, "principal_refractive_indices": [1.761, 1.761, 1.773], "birefringence": 0.012, "reflectance_below_the_gap": 0.077, "electronic_polarisability_Å3_per_formula_unit": 47.6, "static_permittivity_tensor": [[12.3, 0, 0], [0, 12.3, 0], [0, 0, 11.9]], "electronic_permittivity_tensor": [[3.1, 0, 0], [0, 3.1, 0], [0, 0, 3.14]], "born_charges_e": [{"site": "Ba1", "mean": 2.75, "tensor": [[2.57, -0.07, 0], [0.07, 2.57, 0], [0, 0, 3.11]]}, {"site": "Ba2", "mean": 2.68, "tensor": [[2.75, 0.26, 0.21], [0.22, 2.74, 0.09], [0.26, 0.01, 2.55]]}, {"site": "Hf", "mean": 5.06, "tensor": [[5.1, 0.01, 0], [-0.01, 5.1, 0], [0, 0, 4.98]]}, {"site": "B", "mean": 2.08, "tensor": [[2.45, -0.79, -0.22], [-0.77, 1.23, -1.04], [-0.3, -0.79, 2.57]]}, {"site": "O1", "mean": -1.95, "tensor": [[-2.25, 0.43, -0.24], [0.52, -1.91, 0.37], [-0.27, 0.32, -1.69]]}, {"site": "O2", "mean": -2.14, "tensor": [[-1.63, 0.27, -0.19], [0.26, -2.1, 1.0], [-0.25, 1.08, -2.68]]}, {"site": "O3", "mean": -1.98, "tensor": [[-1.86, -0.13, -0.01], [-0.22, -1.98, -0.3], [-0.14, -0.27, -2.1]]}], "infrared_active_frequencies_cm-1": [62, 64, 75, 81, 106, 112, 119, 130, 155, 172, 177, 181, 218, 219, 231, 234, 262, 267, 302, 302, 561, 564, 602, 615, 744, 749, 908, 917, 1133, 1163, 1296, 1318], "permittivity_that_each_adds": [0.14, 0.47, 0.26, 0.42, 1.07, 0.0, 0.86, 0.29, 2.19, 0.01, 0.36, 0.24, 0.08, 0.05, 0.53, 0.87, 0.04, 0.06, 0.31, 0.27, 0.01, 0.03, 0.0, 0.0, 0.06, 0.0, 0.03, 0.01, 0.18, 0.06, 0.14, 0.0], "other_optical_frequencies_cm-1": [57, 76, 82, 98, 102, 126, 142, 148, 178, 184, 191, 209, 250, 251, 262, 305, 319, 348, 564, 565, 614, 624, 757, 763, 923, 949, 1137, 1242, 1303, 1308], "highest_polar_longitudinal_frequency_cm-1": 1349}, "structure": {"cell": {"a": 13.14, "c": 9.674}, "sites": [["Ba", "3a", 0, 0, 0], ["Ba", "18f", 0.0392, 0.4669, 0.3082], ["Hf", "3b", 0, 0, 0.5], ["B", "18f", 0.0582, 0.1944, 0.2487], ["O", "18f", 0.0038, 0.2541, 0.2043], ["O", "18f", 0.0373, 0.1483, 0.3847], ["O", "18f", 0.0435, 0.8654, 0.1685]], "relaxed_in": "r²SCAN", "starting_structure": "a guess, made by putting other elements into another crystal's structure, and relaxing or resizing it with learned potentials"}, "ground_state": {"method": "r²SCAN", "program": "dft", "energy_above_hull_meV_per_atom": 0, "magnetic_order": "none"}, "notes_on_the_results": {"notes": ["Of the 9.05 that the ions add to the mean permittivity, 2.19 comes from the vibration at 155 cm⁻¹ (kinetic energy 68% O and 21% Ba), 1.07 from that at 106 cm⁻¹ (58% Ba, 26% Hf and 14% O) and 0.87 from that at 234 cm⁻¹ (80% O). The lowest vibration that adds 0.1 or more is at 62 cm⁻¹ (88% Ba and 11% O), and adds 0.14. The polar vibrations' mean frequency, weighted by what each adds and taken over inverse squares, is 125 cm⁻¹.", "The lowest optical vibration's kinetic energy is 85% Ba and 13% O, and the highest one's 74% B and 26% O.", "The structure's symmetry forbids piezoelectricity."]}, "run_times": {"this_property": ["r²SCAN DFPT Γ-point phonons, permittivity and Born charges with their ground state (32 atoms, 3×3×3 k-mesh, further k-points of its own for the field's response): 61 s on 16 vCPUs (AMD EPYC)."]}}